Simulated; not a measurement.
{"formula": "HgZn2NpO6", "space_group": "P-1", "property": "refractive index and optical absorption", "method": {"name": "r²SCAN by independent particles, moved to HSE06's gap, without excitons, local fields, phonons or spin–orbit coupling", "program": "dft", "known_error": "We have no test on magnets, and in our tests on 54 other crystals with direct gaps over 1.2 eV, it missed the refractive index measured below the gap by 3% on average."}, "notes": ["Spin–orbit coupling, which is left out, splits a partly filled f shell, and may change the gap and this spectrum markedly.", "The onsets share the error of HSE06's gap. We have no test on such magnets, and in our tests on four magnetic dioxides of actinides HSE06 missed the measured gap by 0.3 eV on average.", "The remaining notes are on the crystal's structure and ground state.", "A partly filled 5f shell has several states in r²SCAN, and a calculation can end in one that is up to 0.1 eV per atom above the lowest, with another gap and another ranking of the magnetic orders.", "The ground state's moments on neptunium are the spins alone, without the orbital moments that spin–orbit coupling brings. The real moments on neptunium, and their order, may be quite different, or they may vanish.", "r²SCAN puts the filled 5f levels of neptunium too high and the empty ones too low, so the real gap may be much wider than r²SCAN's, as it was by 1.5 to 2 eV in our tests of three dioxides.", "With spin–orbit coupling a gap in r²SCAN is usually too narrow, so it needn't be nearer the real one than the gap without.", "r²SCAN can choose the wrong magnetic order, or give one to a crystal that really has none."], "values": {"refractive_index_at_long_wavelengths": 2.05, "electronic_permittivity": 4.2, "refractive_index_at_589_nm": 2.11, "refractive_index_at_589_nm_by_polarisation": {"nearly perpendicular to the ab plane": 1.99, "at 50° from a": 2.1, "at 33° from b": 2.22}, "birefringence_at_long_wavelengths": 0.214, "birefringence_at_589_nm": 0.226, "abbe_number": 25, "onset_of_direct_absorption_at_1_per_μm_eV": 4.22, "onset_above_band_gap_eV": 0.6, "onset_of_direct_absorption_at_10_per_μm_eV": 4.46, "direct_absorption_at_589_nm_per_μm": 0, "efficiency_of_an_ideal_solar_cell_0.5_μm_thick_by_direct_absorption_percent": 0.1}, "structure": {"cell": {"a": 5.533, "b": 5.758, "c": 5.817, "alpha": 118.57, "beta": 97.33, "gamma": 108.33}, "sites": [["Hg", "1a", 0, 0, 0], ["Zn", "2i", 0.1691, 0.4958, 0.7159], ["Np", "1f", 0.5, 0, 0.5], ["O", "2i", 0.2268, 0.6349, 0.4661], ["O", "2i", 0.2384, 0.8304, 0.078], ["O", "2i", 0.3016, 0.2182, 0.6774]], "relaxed_in": "r²SCAN", "starting_structure": "a calculated one from the Alexandria database"}, "ground_state": {"method": "r²SCAN", "program": "dft", "energy_above_hull_meV_per_atom": 24, "magnetic_order": "antiferromagnetic"}, "notes_on_the_results": {"notes": ["Every transition is moved up by 1.74 eV, which makes the least direct gap 3.63 eV, as in HSE06. That is also its band gap, to within 0.02 eV.", "The transition across r²SCAN's least direct gap is forbidden or nearly so: its Kane energy 2|p|²/m is under 0.01 eV. No transition at that point up to 3.0 eV higher has a mean Kane energy of 1 eV.", "Direct absorption that is under 1 per μm, but can still matter in a thick piece, begins at the least direct gap of 3.63 eV.", "Some polarisation reaches 1 per μm at 4.18 eV, and at 4.34 eV all of them do, a spread of 0.15 eV. The first polarisation lies at 43° from b and the last at 41° from c, 83° apart.", "Up to 11 eV, the mean ε₂, smoothed by 0.1 eV, has peaks of 4.5 at 6.5 eV and 3.4 at 9.3 eV.", "In a magnet one shift for all transitions is crude, and those within an ion's own shell, which colour many such crystals, are missing. With Np, spin–orbit coupling could lower the edge by anything from almost nothing to about 1.2 eV, and no value from this spectrum is corrected for that. If p, d or f levels of Hg and Np form a band edge, spin–orbit coupling mixes them, which can brighten a weak or forbidden transition, though not one that parity forbids, and can shrink the spread between polarisations. r²SCAN misplaces the f levels of Np, so the transitions from or to them are unreliable."]}, "run_times": {"this_property": ["HSE06 single point with band energies, 2 runs (20 atoms, 32 k-points, bands at 5 k-points, spin-polarised): 10 to 19 min each on 16 vCPUs.", "PBEsol+U single point, 2 runs (20 atoms, 12 k-points, spin-polarised): 14 to 25 s each on 4 vCPUs.", "PBEsol+U search for the lowest filling of the orbitals (20 atoms, 12 k-points, spin-polarised, light settings): 8 s on 4 vCPUs (AMD EPYC).", "r²SCAN single point with independent-particle optics, 2 runs (20 atoms, 147 k-points, spin-polarised): 2.3 min (1 k-point for the optics, 54 empty bands) and 38 min (86 empty bands, k·p interpolation between the k-points) on 16 vCPUs (Intel Xeon).", "Together these used 19 vCPU-hours."]}}